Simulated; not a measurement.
{"formula": "C19H30I2N5Rh", "space_group": "P1", "property": "electric field gradients and quadrupole couplings", "method": {"name": "r²SCAN+rVV10", "program": "dft", "known_error": "In our tests on 74 crystals, 83 quadrupole couplings of various elements lay typically 10% from the measured ones, and within 25% four times in five, though small ones can be far off."}, "notes": ["The gradients are for atoms at rest. Vzz is the tensor's principal value of largest size. A coupling is the size of eQVzz/h, for the isotope's tabulated quadrupole moment Q (Stone, IAEA, INDC(NDS)-0833, 2021). A site's number counts its element's sites in the structure's order.", "Spin–orbit coupling is left out, which can move the gradients at and beside I. In our tests it moved some heavy elements' by next to nothing, and Bi's in Bi₂Se₃ by over half.", "Our tests had no ²H, and no ¹⁴N in a molecule. Where water or a CH₃, NH₃ or NH₄ group turns, a measured coupling is an average, and can be far smaller.", "The remaining notes are on the crystal's structure and ground state.", "In a crystal of molecules, the gap in r²SCAN+rVV10 was typically 35 to 45% narrower than by G₀W₀ in our tests.", "With spin–orbit coupling a gap in r²SCAN+rVV10 is usually too narrow, so it needn't be nearer the real one than the gap without."], "caution": "Some of these results are doubtful; see the notes after them.", "values": {"sites": {"N1": {"Vzz_1e21_V_per_m2": -5.2, "asymmetry": 0.14, "isotope": "14N", "quadrupole_coupling_size_MHz": 2.57, "highest_NQR_line_MHz": 2.02}, "N2": {"Vzz_1e21_V_per_m2": -5.34, "asymmetry": 0.1, "isotope": "14N", "quadrupole_coupling_size_MHz": 2.64, "highest_NQR_line_MHz": 2.05}, "N3": {"Vzz_1e21_V_per_m2": -5.25, "asymmetry": 0.05, "isotope": "14N", "quadrupole_coupling_size_MHz": 2.6, "highest_NQR_line_MHz": 1.98}, "N4": {"Vzz_1e21_V_per_m2": -5.0, "asymmetry": 0.14, "isotope": "14N", "quadrupole_coupling_size_MHz": 2.47, "highest_NQR_line_MHz": 1.94}, "N5": {"Vzz_1e21_V_per_m2": -4.92, "asymmetry": 0.14, "isotope": "14N", "quadrupole_coupling_size_MHz": 2.43, "highest_NQR_line_MHz": 1.91}, "H1": {"Vzz_1e21_V_per_m2": 2.74, "asymmetry": 0.02, "isotope": "2H", "quadrupole_coupling_size_MHz": 0.189, "highest_NQR_line_MHz": 0.143}, "H2": {"Vzz_1e21_V_per_m2": 2.65, "asymmetry": 0.08, "isotope": "2H", "quadrupole_coupling_size_MHz": 0.183, "highest_NQR_line_MHz": 0.141}, "H3": {"Vzz_1e21_V_per_m2": 2.6, "asymmetry": 0.1, "isotope": "2H", "quadrupole_coupling_size_MHz": 0.179, "highest_NQR_line_MHz": 0.139}, "H4": {"Vzz_1e21_V_per_m2": 2.74, "asymmetry": 0.08, "isotope": "2H", "quadrupole_coupling_size_MHz": 0.189, "highest_NQR_line_MHz": 0.146}, "H5": {"Vzz_1e21_V_per_m2": 2.78, "asymmetry": 0.09, "isotope": "2H", "quadrupole_coupling_size_MHz": 0.192, "highest_NQR_line_MHz": 0.148}, "H6": {"Vzz_1e21_V_per_m2": 2.7, "asymmetry": 0.03, "isotope": "2H", "quadrupole_coupling_size_MHz": 0.186, "highest_NQR_line_MHz": 0.141}, "H7": {"Vzz_1e21_V_per_m2": 2.68, "asymmetry": 0.03, "isotope": "2H", "quadrupole_coupling_size_MHz": 0.185, "highest_NQR_line_MHz": 0.14}, "H8": {"Vzz_1e21_V_per_m2": 2.71, "asymmetry": 0.03, "isotope": "2H", "quadrupole_coupling_size_MHz": 0.187, "highest_NQR_line_MHz": 0.142}, "H9": {"Vzz_1e21_V_per_m2": 2.77, "asymmetry": 0.03, "isotope": "2H", "quadrupole_coupling_size_MHz": 0.191, "highest_NQR_line_MHz": 0.145}, "H10": {"Vzz_1e21_V_per_m2": 2.81, "asymmetry": 0.03, "isotope": "2H", "quadrupole_coupling_size_MHz": 0.194, "highest_NQR_line_MHz": 0.147}, "H11": {"Vzz_1e21_V_per_m2": 2.7, "asymmetry": 0.02, "isotope": "2H", "quadrupole_coupling_size_MHz": 0.186, "highest_NQR_line_MHz": 0.141}, "H12": {"Vzz_1e21_V_per_m2": 2.72, "asymmetry": 0.03, "isotope": "2H", "quadrupole_coupling_size_MHz": 0.188, "highest_NQR_line_MHz": 0.143}, "H13": {"Vzz_1e21_V_per_m2": 2.59, "asymmetry": 0.07, "isotope": "2H", "quadrupole_coupling_size_MHz": 0.179, "highest_NQR_line_MHz": 0.138}, "H14": {"Vzz_1e21_V_per_m2": 2.74, "asymmetry": 0.02, "isotope": "2H", "quadrupole_coupling_size_MHz": 0.189, "highest_NQR_line_MHz": 0.143}, "H15": {"Vzz_1e21_V_per_m2": 2.75, "asymmetry": 0.03, "isotope": "2H", "quadrupole_coupling_size_MHz": 0.19, "highest_NQR_line_MHz": 0.144}, "H16": {"Vzz_1e21_V_per_m2": 2.58, "asymmetry": 0.05, "isotope": "2H", "quadrupole_coupling_size_MHz": 0.178, "highest_NQR_line_MHz": 0.136}, "H17": {"Vzz_1e21_V_per_m2": 2.91, "asymmetry": 0.09, "isotope": "2H", "quadrupole_coupling_size_MHz": 0.201, "highest_NQR_line_MHz": 0.155}, "H18": {"Vzz_1e21_V_per_m2": 2.74, "asymmetry": 0.02, "isotope": "2H", "quadrupole_coupling_size_MHz": 0.189, "highest_NQR_line_MHz": 0.143}, "H19": {"Vzz_1e21_V_per_m2": 2.68, "asymmetry": 0.08, "isotope": "2H", "quadrupole_coupling_size_MHz": 0.185, "highest_NQR_line_MHz": 0.143}, "H20": {"Vzz_1e21_V_per_m2": 2.97, "asymmetry": 0.1, "isotope": "2H", "quadrupole_coupling_size_MHz": 0.205, "highest_NQR_line_MHz": 0.159}, "H21": {"Vzz_1e21_V_per_m2": 2.71, "asymmetry": 0.06, "isotope": "2H", "quadrupole_coupling_size_MHz": 0.187, "highest_NQR_line_MHz": 0.144}, "H22": {"Vzz_1e21_V_per_m2": 2.85, "asymmetry": 0.02, "isotope": "2H", "quadrupole_coupling_size_MHz": 0.197, "highest_NQR_line_MHz": 0.149}, "H23": {"Vzz_1e21_V_per_m2": 2.76, "asymmetry": 0.04, "isotope": "2H", "quadrupole_coupling_size_MHz": 0.191, "highest_NQR_line_MHz": 0.145}, "H24": {"Vzz_1e21_V_per_m2": 2.8, "asymmetry": 0.07, "isotope": "2H", "quadrupole_coupling_size_MHz": 0.193, "highest_NQR_line_MHz": 0.148}, "H25": {"Vzz_1e21_V_per_m2": 2.81, "asymmetry": 0.02, "isotope": "2H", "quadrupole_coupling_size_MHz": 0.194, "highest_NQR_line_MHz": 0.147}, "H26": {"Vzz_1e21_V_per_m2": 2.74, "asymmetry": 0.03, "isotope": "2H", "quadrupole_coupling_size_MHz": 0.189, "highest_NQR_line_MHz": 0.144}, "H27": {"Vzz_1e21_V_per_m2": 2.74, "asymmetry": 0.04, "isotope": "2H", "quadrupole_coupling_size_MHz": 0.189, "highest_NQR_line_MHz": 0.144}, "H28": {"Vzz_1e21_V_per_m2": 2.8, "asymmetry": 0.02, "isotope": "2H", "quadrupole_coupling_size_MHz": 0.194, "highest_NQR_line_MHz": 0.146}, "H29": {"Vzz_1e21_V_per_m2": 2.89, "asymmetry": 0.1, "isotope": "2H", "quadrupole_coupling_size_MHz": 0.199, "highest_NQR_line_MHz": 0.155}, "H30": {"Vzz_1e21_V_per_m2": 2.85, "asymmetry": 0.11, "isotope": "2H", "quadrupole_coupling_size_MHz": 0.197, "highest_NQR_line_MHz": 0.153}, "Rh": {"Vzz_1e21_V_per_m2": -7.25, "asymmetry": 0.24}, "C1": {"Vzz_1e21_V_per_m2": 3.75, "asymmetry": 0.19}, "C2": {"Vzz_1e21_V_per_m2": 3.53, "asymmetry": 0.16}, "C3": {"Vzz_1e21_V_per_m2": -0.55, "asymmetry": 0.66}, "C4": {"Vzz_1e21_V_per_m2": -0.72, "asymmetry": 0.83}, "C5": {"Vzz_1e21_V_per_m2": 0.65, "asymmetry": 0.89}, "C6": {"Vzz_1e21_V_per_m2": -0.57, "asymmetry": 0.78}, "C7": {"Vzz_1e21_V_per_m2": -3.49, "asymmetry": 0.03}, "C8": {"Vzz_1e21_V_per_m2": -0.34, "asymmetry": 0.97}, "C9": {"Vzz_1e21_V_per_m2": 3.44, "asymmetry": 0.16}, "C10": {"Vzz_1e21_V_per_m2": -2.28, "asymmetry": 0.57}, "C11": {"Vzz_1e21_V_per_m2": 3.46, "asymmetry": 0.16}, "C12": {"Vzz_1e21_V_per_m2": 2.14, "asymmetry": 0.05}, "C13": {"Vzz_1e21_V_per_m2": 0.58, "asymmetry": 0.28}, "C14": {"Vzz_1e21_V_per_m2": -2.35, "asymmetry": 0.46}, "C15": {"Vzz_1e21_V_per_m2": -1.08, "asymmetry": 0.67}, "C16": {"Vzz_1e21_V_per_m2": -2.32, "asymmetry": 0.61}, "C17": {"Vzz_1e21_V_per_m2": -2.37, "asymmetry": 0.62}, "C18": {"Vzz_1e21_V_per_m2": -2.92, "asymmetry": 0.36}, "C19": {"Vzz_1e21_V_per_m2": -2.88, "asymmetry": 0.36}, "I1": {"Vzz_1e21_V_per_m2": 38.3, "asymmetry": 0.15, "Vzz_axis": "towards a neighbouring Rh", "isotope": "127I", "quadrupole_coupling_size_MHz": 636, "highest_NQR_line_MHz": 190}, "I2": {"Vzz_1e21_V_per_m2": 39.4, "asymmetry": 0.05, "Vzz_axis": "towards a neighbouring Rh", "isotope": "127I", "quadrupole_coupling_size_MHz": 655, "highest_NQR_line_MHz": 196}}}, "structure": {"cell": {"a": 7.579, "b": 8.305, "c": 10.546, "alpha": 68.13, "beta": 72.88, "gamma": 67.1}, "sites": [["N", "1a", 0, 0, 0], ["N", "1a", 0.0235, 0.3581, 0.572], ["N", "1a", 0.3467, 0.2323, 0.8069], ["N", "1a", 0.747, 0.2341, 0.0134], ["N", "1a", 0.7888, 0.5529, 0.6629], ["H", "1a", 0.1351, 0.8313, 0.2603], ["H", "1a", 0.1565, 0.1282, 0.504], ["H", "1a", 0.1902, 0.7516, 0.9773], ["H", "1a", 0.2221, 0.1136, 0.6557], ["H", "1a", 0.2557, 0.9435, 0.8607], ["H", "1a", 0.2619, 0.6263, 0.217], ["H", "1a", 0.3265, 0.9961, 0.0587], ["H", "1a", 0.347, 0.3419, 0.3624], ["H", "1a", 0.3884, 0.6424, 0.407], ["H", "1a", 0.4453, 0.8404, 0.2945], ["H", "1a", 0.4039, 0.3375, 0.5145], ["H", "1a", 0.4785, 0.7912, 0.0211], ["H", "1a", 0.5034, 0.4591, 0.9637], ["H", "1a", 0.518, 0.0098, 0.4057], ["H", "1a", 0.5719, 0.629, 0.2575], ["H", "1a", 0.5348, 0.6934, 0.7709], ["H", "1a", 0.5371, 0.096, 0.1356], ["H", "1a", 0.5594, 0.9936, 0.5651], ["H", "1a", 0.6006, 0.4463, 0.1013], ["H", "1a", 0.6127, 0.6751, 0.5036], ["H", "1a", 0.7334, 0.7825, 0.7197], ["H", "1a", 0.7355, 0.2043, 0.2792], ["H", "1a", 0.7718, 0.082, 0.6501], ["H", "1a", 0.773, 0.6347, 0.9476], ["H", "1a", 0.7661, 0.2056, 0.4368], ["H", "1a", 0.7731, 0.9651, 0.8287], ["H", "1a", 0.7872, 0.1902, 0.7615], ["H", "1a", 0.861, -0.0004, 0.3913], ["H", "1a", 0.8666, 0.7903, 0.1189], ["H", "1a", 0.9183, 0.4257, 0.3837], ["Rh", "1a", 0.0528, 0.3828, 0.8533], ["C", "1a", 0.1992, 0.8834, 0.9688], ["C", "1a", 0.1945, 0.2032, 0.5525], ["C", "1a", 0.2772, 0.7538, 0.2137], ["C", "1a", 0.3292, 0.8614, 0.0635], ["C", "1a", 0.3741, 0.256, 0.467], ["C", "1a", 0.4294, 0.7131, 0.2982], ["C", "1a", 0.5135, 0.1722, 0.7828], ["C", "1a", 0.5473, 0.0848, 0.4594], ["C", "1a", 0.6393, 0.4266, 0.9984], ["C", "1a", 0.6865, 0.0831, 0.087], ["C", "1a", 0.6923, 0.6579, 0.7616], ["C", "1a", 0.7222, 0.0983, 0.754], ["C", "1a", 0.7377, 0.125, 0.388], ["C", "1a", 0.7451, 0.5777, 0.5379], ["C", "1a", 0.7671, 0.5435, 0.8977], ["C", "1a", 0.8464, 0.9351, 0.0787], ["C", "1a", 0.8932, 0.4545, 0.4804], ["C", "1a", 0.9392, 0.1849, 0.9605], ["C", "1a", 0.9616, 0.4215, 0.6838], ["I", "1a", 0.1155, 0.37, 0.1073], ["I", "1a", 0.1712, 0.6922, 0.7004]], "relaxed_in": "r²SCAN+rVV10", "starting_structure": "a measured one from the Crystallography Open Database"}, "ground_state": {"method": "r²SCAN+rVV10", "program": "dft", "energy_above_hull_meV_per_atom": 148, "magnetic_order": "none"}, "notes_on_the_results": {"notes": ["By Löwdin's projections, I1's p orbital along the axis of Vzz holds 1.68 electrons, and the two across it 1.94 each on average; I2's p orbital along the axis of Vzz holds 1.67 electrons, and the two across it 1.94 each on average. These counts move charge from anions to cations, so they compare only between sites with like neighbours, and to about 0.03 electron. In our tests such counts followed large changes of a gradient, but not always those of about 10%.", "Where the asymmetry is near 1, Vzz's sign and axis say little."]}, "run_times": {"this_property": ["r²SCAN+rVV10 single point with electric field gradients (57 atoms, 80 k-points): 43 s on 16 vCPUs (AMD EPYC).", "r²SCAN+rVV10 single point (57 atoms, 80 k-points): 56 s on 16 vCPUs (AMD EPYC).", "Together these used 26 vCPU-minutes."]}}